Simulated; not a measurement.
{"material": "amorphous Ge₁₀P₅Se₇₈Te₇", "family": "infrared chalcogenide glasses", "design": {"base": "Se", "second": "Ge", "second_percent": 10, "third": "Te", "third_percent": 7, "fourth": "P", "fourth_percent": 5}, "nominal_atomic_percent": {"Ge": 10.0, "P": 5.0, "Se": 78.0, "Te": 7.0}, "method": "One cell of this glass, which learned potentials quenched from the melt and DFT then relaxed. One cell's values scatter about the glass's. The melts were cooled under a load, which was chosen to bring six trial glasses near their measured densities. So fast a quench leaves more disorder than a real glass has, and the composition may really crystallise or unmix. VASP then calculated the cells in r²SCAN+rVV10 at one k-point, without spin. A learned potential proposes how the ions follow a strain or a field, and directions in which it slides are pinned. That can leave one cell's modulus a fifth too high. The moduli are Voigt's averages, an upper bound. Neighbours are counted within 0.4 Å of the sum of their covalent radii but not across four-membered rings, and their means are over the atoms. The mean bond length averages each kind of bond's median. The formation energy is from the elements' crystals and molecules, with no correction. The electrons' responses are plain r²SCAN's. The spectrum is of independent electrons on a finer mesh, with the empty bands raised by HSE06's shift. Tauc's line is fitted where α is 100,000 to 400,000 per cm. The index is at 1550 nm, from that spectrum alone. The index leaves out the defects' absorption, below the Tauc gap or under 0.25 eV in r²SCAN. A nearly gapless cell's index can be a fifth from the others'.", "check_against_measurements": {"summary": "Against measurements on chalcogenide films and glasses, this method's mean error, and its root-mean-square error in a change, were: density 3% low and 4% (32 cases, and 1 with no value); Young's modulus 14% low and 20% (32 cases); index 7% high and 11% (18 cases); dielectric constant κ 4% high and 24% (8 cases, and 2 with no value); Tauc gap 22% low and 29% (27 cases). Over amorphous materials of all sorts, they were 1% high and 2% for 50 bond lengths, and 1% high and 13% for 53 coordination numbers. Between like materials the Tauc gap did no better than predicting no change. There were too few cases to judge dielectric constant κ. No formation energy or thermal conductivity was compared.", "properties": {"density": {"bar": "met", "least_change_taken_as_resolved": "10%"}, "Young's modulus": {"bar": "missed, with an error in a change of 20%, against a bar of 13% and 44% for predicting no change", "least_change_taken_as_resolved": "22%"}, "refractive index": {"bar": "missed, with an error in a change of 11%, against a bar of 3.5% and 22% for predicting no change", "least_change_taken_as_resolved": "13%"}, "mean bond length": {"bar": "missed, with an error in a change of 2.7% among films, against a bar of 2% and 22% for predicting no change", "least_change_taken_as_resolved": "4%"}, "mean coordination number": {"bar": "missed, with an error in a change of 13% (15% among films), against a bar of 10% and 69% for predicting no change", "least_change_taken_as_resolved": "17%"}}, "failed": {"Tauc gap, between like materials": "an error in a change of 29%, against a bar of 9% and 24% for predicting no change"}}, "atoms_in_the_cell": {"Ge": 10, "P": 4, "Se": 77, "Te": 7}, "density_g_per_cm3": 4.296, "youngs_modulus_gpa": 13.947, "mean_coordination": 2.265, "mean_bond_length_angstrom": 2.394, "formation_energy_ev_per_atom": -0.007, "bulk_modulus_gpa": 11.534, "shear_modulus_gpa": 5.37, "failures": [], "structure_from_the_learned_potential": {"cubic_cell_side_angstrom": 14.53, "positions_angstrom": {"Ge": [[14.01, 6.256, 12.794], [3.113, 0.179, 13.313], [9.046, 0.929, 14.409], [14.252, 8.999, 14.174], [11.209, 4.437, 11.205], [11.106, 11.507, 10.598], [12.297, 3.234, 6.76], [2.382, 7.46, 7.203], [8.457, 9.842, 3.425], [8.51, 12.664, 1.046]], "P": [[2.404, 5.681, 4.222], [10.584, 7.426, 5.121], [5.171, 12.962, 5.127], [0.88, 8.44, 3.039]], "Se": [[5.299, 8.692, 11.467], [2.354, 11.132, 10.373], [6.103, 9.593, 3.828], [10.253, 1.978, 6.844], [13.203, 3.364, 4.604], [4.246, 10.544, 9.13], [1.244, 9.803, 1.305], [1.134, 5.716, 6.155], [2.234, 2.495, 10.875], [12.869, 7.429, 5.255], [3.595, 13.379, 6.695], [9.496, 8.319, 1.893], [9.203, 2.52, 4.835], [4.218, 2.561, 4.34], [6.873, 7.271, 0.034], [4.093, 2.929, 6.737], [7.094, 0.037, 0.916], [2.151, 3.451, 3.706], [12.94, 10.873, 13.563], [0.91, 6.242, 2.521], [1.146, 0.788, 12.089], [7.59, 11.382, 10.23], [3.484, 1.433, 0.765], [12.984, 12.991, 10.394], [9.379, 4.41, 9.636], [10.303, 1.056, 3.285], [9.229, 12.067, 3.243], [3.818, 1.061, 9.92], [4.593, 7.333, 6.282], [0.774, 9.617, 9.425], [2.539, 12.582, 14.225], [7.46, 9.024, 10.371], [7.036, 0.521, 7.325], [5.03, 12.662, 8.443], [7.71, 5.472, 11.03], [10.446, 0.766, 11.059], [4.055, 11.041, 13.285], [6.097, 10.978, 5.793], [7.298, 4.338, 2.158], [9.977, 6.151, 6.914], [5.441, 5.381, 2.954], [0.566, 4.234, 13.339], [5.333, 7.541, 1.76], [7.655, 10.743, 14.446], [2.014, 14.189, 3.872], [2.468, 9.026, 4.347], [13.191, 3.293, 0.022], [14.277, 2.008, 1.57], [12.469, 10.572, 7.569], [14.39, 14.275, 0.711], [10.465, 13.516, 14.499], [10.374, 5.041, 13.341], [13.758, 2.112, 8.306], [13.291, 9.094, 3.557], [12.81, 7.187, 0.125], [3.957, 5.205, 9.417], [4.2, 12.92, 3.17], [12.27, 2.327, 11.175], [0.44, 12.471, 4.032], [8.653, 1.722, 12.173], [9.141, 12.345, 11.699], [2.43, 7.051, 9.565], [9.575, 9.368, 5.543], [12.134, 5.51, 7.565], [5.438, 10.69, 0.675], [6.641, 3.515, 14.395], [13.295, 12.99, 2.285], [5.496, 6.714, 12.713], [1.048, 8.014, 12.481], [12.898, 6.052, 10.691], [6.747, 0.081, 5.049], [5.008, 0.42, 11.858], [9.588, 6.449, 3.34], [0.902, 1.418, 6.762], [10.285, 10.799, 8.484], [1.277, 9.597, 7.107], [11.816, 9.616, 11.874]], "Te": [[13.235, 12.964, 7.836], [5.908, 6.4, 8.286], [4.172, 3.671, 14.326], [13.925, 0.867, 4.76], [6.504, 3.133, 7.402], [10.28, 2.724, 1.357], [9.272, 7.132, 12.203]]}}, "structure_relaxed_by_dft": {"cubic_cell_side_angstrom": 14.462, "positions_angstrom": {"Ge": [[13.983, 6.065, 12.734], [3.0, 0.166, 13.338], [8.964, 1.069, 14.25], [14.302, 8.808, 14.122], [11.166, 4.363, 11.129], [11.448, 11.373, 10.528], [11.941, 3.87, 6.253], [2.456, 7.197, 7.244], [8.448, 9.998, 3.239], [8.31, 12.759, 0.843]], "P": [[2.412, 5.442, 4.248], [10.729, 7.745, 4.851], [5.224, 12.677, 5.264], [0.991, 8.201, 3.022]], "Se": [[5.209, 8.625, 11.545], [1.902, 11.014, 10.162], [6.282, 9.402, 4.065], [10.23, 2.253, 6.733], [12.287, 4.259, 4.065], [4.02, 10.309, 9.304], [1.494, 9.461, 1.261], [1.196, 5.448, 6.196], [1.937, 2.203, 10.601], [12.896, 7.757, 5.508], [3.604, 12.984, 6.808], [9.49, 8.678, 1.542], [8.845, 2.429, 4.866], [4.431, 2.446, 4.465], [6.834, 7.253, 0.117], [4.109, 2.513, 6.87], [6.916, 0.19, 0.674], [2.347, 3.187, 3.694], [12.899, 10.66, 13.639], [0.851, 5.973, 2.626], [0.979, 0.721, 12.18], [7.842, 11.11, 9.933], [3.361, 1.423, 0.857], [13.297, 12.78, 10.781], [9.325, 4.37, 9.558], [9.969, 1.082, 3.271], [8.7, 12.334, 3.138], [3.472, 0.617, 9.836], [4.659, 7.042, 6.351], [0.592, 9.233, 9.333], [2.417, 12.501, 14.306], [7.29, 8.843, 10.253], [7.106, 0.247, 7.654], [4.953, 12.37, 8.658], [7.649, 5.285, 11.005], [10.398, 0.758, 10.909], [3.903, 11.015, 13.242], [6.373, 10.772, 5.985], [7.267, 4.316, 2.081], [9.652, 6.598, 6.466], [5.444, 5.292, 2.988], [0.451, 3.959, 13.215], [5.295, 7.488, 1.816], [7.539, 10.816, 14.149], [1.594, 14.113, 4.324], [2.586, 8.737, 4.33], [13.005, 3.155, 0.16], [13.985, 1.94, 1.844], [13.019, 11.527, 7.273], [14.248, 14.287, 0.707], [10.354, 13.578, 14.382], [10.323, 5.062, 13.249], [13.529, 3.066, 7.926], [13.422, 9.065, 3.493], [12.857, 7.005, 0.179], [3.981, 4.991, 9.546], [4.504, 12.684, 3.294], [12.237, 2.257, 11.208], [0.776, 12.076, 3.535], [8.618, 1.767, 11.983], [9.32, 12.133, 11.449], [2.444, 6.823, 9.613], [10.176, 9.882, 4.926], [11.661, 5.978, 7.501], [5.383, 10.687, 0.613], [6.469, 3.57, 14.242], [13.359, 12.777, 2.238], [5.484, 6.614, 12.717], [1.119, 7.815, 12.395], [12.825, 6.013, 10.634], [6.744, 14.378, 5.361], [4.798, 0.371, 11.789], [10.013, 6.807, 2.931], [0.622, 2.46, 6.284], [10.924, 10.991, 8.224], [1.189, 9.232, 7.031], [11.871, 9.41, 11.89]], "Te": [[13.523, 13.817, 8.275], [5.941, 6.162, 8.415], [4.01, 3.69, 14.36], [13.797, 0.392, 5.386], [6.439, 2.807, 7.726], [10.179, 2.802, 1.403], [9.163, 7.083, 12.064]]}}, "run_times": ["melt and quench on a learned NEP in LAMMPS, and an anneal on PET-MAD-S 1.6, 6 runs (97 to 102 atoms): 702 to 961 s each on 4 vCPUs (AMD EPYC, Intel Xeon).", "r²SCAN+rVV10 relaxation in VASP, 6 runs (97 to 102 atoms): 919 to 2,046 s each on 16 vCPUs (AMD EPYC, Intel Xeon).", "r²SCAN response to a field in VASP, 4 runs (97 to 102 atoms): 1,541 to 2,308 s each on 16 vCPUs (AMD EPYC, Intel Xeon).", "r²SCAN+rVV10 force constants in VASP, 4 runs (97 to 102 atoms): 533 to 855 s each on 16 vCPUs (AMD EPYC, Intel Xeon).", "r²SCAN+rVV10 elastic constants in VASP, 6 runs (97 to 102 atoms): 660 to 1,743 s each on 16 vCPUs (AMD EPYC, Intel Xeon).", "HSE06 levels in VASP, 4 runs (97 to 102 atoms): 134 to 213 s each on 16 vCPUs (AMD EPYC, Intel Xeon).", "r²SCAN optical spectrum in VASP, 4 runs (97 to 102 atoms): 470 to 719 s each on 16 vCPUs (AMD EPYC, Intel Xeon)."]}